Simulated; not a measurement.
{"formula": "TlAg2RhF8", "space_group": "P2/m", "property": "Bader charges", "method": {"name": "r²SCAN, with Bader's analysis of the density", "program": "our DFT code", "known_error": "In our tests on over 100 crystals, our DFT code's and VASP's mean charges of an element differed by 0.01 e in the median, and by about 0.3 e at most, in perchlorates, where our DFT code's match a calculation with all the electrons."}, "notes": ["A Bader charge is not an oxidation state: in a salt it's usually smaller, and in an alloy it also counts how the atoms share the space.", "Our own script averages the atoms' charges, and gives any maximum of the density on a bond between two like atoms of a non-metal or metalloid to those atoms.", "The values leave out spin–orbit coupling.", "The remaining notes are on the crystal's structure and ground state.", "r²SCAN puts Cu's and Ag's filled d levels too high, so such a compound's gap is typically 1 to 2 eV too narrow, and can close."], "caution": "The crystal's structure or ground state is in some doubt; see the notes after the results.", "values": {"mean_charges_e": {"Tl": 1.84, "Ag": 0.86, "Rh": 1.68, "F": -0.66}, "mean_basin_volumes_Å3": {"Tl": 16.9, "Ag": 19.3, "Rh": 12.1, "F": 14.4}}, "structure": {"cell": {"a": 4.968, "b": 6.758, "c": 5.496, "beta": 92.12}, "sites": [["Tl", "1a", 0, 0, 0], ["Ag", "2l", 0.5, 0.2664, 0.5], ["Rh", "1b", 0, 0.5, 0], ["F", "2m", 0.3349, 0, 0.2477], ["F", "2n", 0.3207, 0.5, 0.222], ["F", "4o", 0.1439, 0.2779, 0.8055]], "relaxed_in": "r²SCAN", "starting_structure": "a calculated one from the Alexandria database"}, "ground_state": {"method": "r²SCAN", "program": "our DFT code", "energy_above_hull_meV_per_atom": 35, "magnetic_order": "none"}, "notes_on_the_results": {"notes": ["The remaining notes are on the crystal's structure and ground state.", "The crystal's relaxation moved far from the starting structure."]}, "run_times": {"this_property": ["Our DFT code, r²SCAN single point with Bader charges (12 atoms, 200 k-points): 39 s on 4 vCPUs (Intel Xeon)."]}}